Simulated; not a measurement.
{"formula": "CeUO4", "space_group": "R-3m", "property": "magnetic ground state among collinear orders", "method": {"name": "r²SCAN+U (U = 1 eV on Ce and 1 eV on uranium)", "program": "dft", "known_error": "On oxides and halides of Ce and uranium we have tested it on only two measured magnets, which are too few to give its error."}, "notes": ["The moments are spins alone, and a site's is that within a sphere whose radius is about 0.4 of its atom's shortest bond.", "A label such as O2 counts that element's sites, in the structure's order.", "The values with spin–orbit coupling rest on a further run, with no atom moved and the spins started along c. All the others leave it out. A small change in Ce's spin doesn't show that the coupling matters little.", "The moments on uranium are the spins alone, without the orbital moment, which opposes the spin and is usually as large or larger. The real moments on uranium, and their order, may be quite different, or they may vanish.", "The ground state's two gaps alone don't show whether spin–orbit coupling has inverted the bands.", "In our tests on UO₂, CeO₂ and CeF₃, the gap in r²SCAN+U was about 1 to 3 eV too narrow (against the measured gaps in Chen and Kaltsoyannis, J. Phys. Chem. C 126, 11426, 2022; Lukens et al., Chemical Science, 2023; and Itoh et al., Journal of Luminescence, 2009).", "With spin–orbit coupling a gap in r²SCAN+U is usually too narrow, unless the bands are inverted, so it needn't be nearer the real one than the gap without."], "caution": "Some of these results are doubtful; see the notes after them.", "values": {"magnetic_order": "antiferromagnetic", "kind_of_order_is_decided_in_this_method": true, "net_moment_μB_per_formula_unit": 0.0, "site_moments_μB": {"Ce": [0.86, -0.86], "U": [0.96, -0.96], "O2": [0.04, -0.04]}, "with_spin_orbit": {"sizes_of_spin_moments_μB": {"Ce": 0.84, "U": 0.87}}, "without_it_on_the_same_k_points": {"sizes_of_spin_moments_μB": {"Ce": 0.86, "U": 0.96}}, "list_of_orders": [{"order": "the ground state's order (spins opposed in half of the U–U pairs at 3.89 Å, 2/3 at 6.60 Å and none of the Ce–U pairs at 3.80 Å)", "energy_meV_per_magnetic_atom": -0.9}, {"order": "spins opposed in half of the U–U pairs at 3.89 Å, 1/3 at 6.60 Å and none of the Ce–U pairs at 3.80 Å", "energy_meV_per_magnetic_atom": -0.6}, {"order": "parallel spins", "energy_meV_per_magnetic_atom": 0}, {"order": "spins opposed in all of the U–U pairs at 3.89 Å, 2/3 at 6.60 Å and all of the Ce–U pairs at 3.80 Å", "energy_meV_per_magnetic_atom": 2.2}, {"order": "Ce opposed to U (spins opposed in none of the U–U pairs at 3.89 Å, none at 6.60 Å and all of the Ce–U pairs at 3.80 Å)", "energy_meV_per_magnetic_atom": 22}]}, "structure": {"cell": {"a": 3.92, "c": 18.588}, "sites": [["Ce", "3a", 0, 0, 0], ["U", "3b", 0, 0, 0.5], ["O", "6c", 0, 0, 0.1334], ["O", "6c", 0, 0, 0.3841]], "relaxed_in": "r²SCAN+U (U = 1 eV on Ce and 1 eV on uranium)", "starting_structure": "a calculated one from the Alexandria database"}, "ground_state": {"method": "r²SCAN+U", "program": "dft", "energy_above_hull_meV_per_atom": 0}, "notes_on_the_results": {"notes": ["By their coarse meshes of k-points, the list's energies can be several meV off.", "U spins are opposed in 2/3 of the U–U pairs at 3.92 Å. Ce spins are opposed in 2/3 of the Ce–Ce pairs at 3.92 Å. The spins form alternating (012) layers, 3.2 Å apart.", "This is the lowest state found from 12 collinear starts. The list's distances and energies, per Ce or U atom, are from rougher runs with fewer k-points, on the structure relaxed from parallel spins. With the two compared states relaxed and with the full k-points, this state lies 1.3 meV per Ce or U atom below parallel spins. The list leaves out further states, from +1.8 up.", "An order of the f orbitals strains the crystal by up to 1.8% and shifts atoms by up to 0.02 Å, which is averaged out in the structure that is given. Before that averaging, U has 8 O (2 at 2.15, 2 at 2.29 and 4 at 2.37 Å); Ce has 8 O (2 at 2.43, 4 at 2.46 and 2 at 2.48 Å).", "The electrons with a U may settle in several states, and this is the lowest that a search found in this cell. The orbitals with a U have less symmetry than the starting structure, and the atoms were free to follow. An order of f orbitals can distort a crystal far more here than it really does. The moment on Ce is the spin alone, without the orbital moment, which opposes the spin and is usually larger."]}}